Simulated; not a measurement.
{"formula": "BaAuAs", "space_group": "P6_3/mmc", "property": "orbital make-up of the electronic states", "method": {"name": "r²SCAN+rVV10, with Löwdin's projections of the states", "program": "our DFT code", "known_error": "In our tests on 61 crystals, our DFT code and VASP agreed within 0.05 eV on a centre and 1 point on a share nine times in ten, but another choice of orbitals often changes a share by 10 to 60% of itself, and typically moves a centre by 0.1 eV, or by 0.3 for an early metal's d and 0.7 for a metal's p."}, "notes": ["Our DFT code projects the states on free atoms' orbitals, made orthogonal by Löwdin's method, and our own script averages over energy, so counts and shares are approximate.", "A shell's centre is the mean energy of the middle 80% of its filled states, over all its element's atoms, and its marks are the means around their 10% and 90% points. Its count includes its share of the bonds, so a formally empty shell has one too.", "Energies are from the Fermi level, and states are counted down to −12 eV, or −17 for Ba 5p, As 4s and As 4p. A shell may have gaps between its marks, so its centre is a mean and needn't be a level. Weight in a distant band can pull a mark far out, and the centre too.", "Densities of states are of both spins, and are converged to about 5%, except beside narrow peaks and in dips. Those at the Fermi level are averaged over about 0.1 eV, so beside a steep edge they take in its tail.", "The rest of the states lies in shells that aren't named, such as most elements' outer s, or in no orbital, as between the atoms. Most metals' empty p shells aren't projected on, so their neighbours' counts and shares take in part of that weight.", "The empty d shell of Ba is projected on for the shares, and not for the counts.", "The d shell of Ba is wide enough to take in part of the neighbours' states, so its weight at the Fermi level can be too high.", "These states are calculated without spin–orbit coupling, which would split Au 5d and Ba 5p."], "values": {"filled_shells": {"Ba 5p": {"electrons_per_atom": 6.0, "centre_eV": -13.96, "lower_mark_eV": -14.2, "upper_mark_eV": -13.2}, "Au 5d": {"electrons_per_atom": 9.7, "centre_eV": -5.06, "lower_mark_eV": -6.0, "upper_mark_eV": -3.7}, "As 4s": {"electrons_per_atom": 1.8, "centre_eV": -11.11, "lower_mark_eV": -12.4, "upper_mark_eV": -6.6}, "As 4p": {"electrons_per_atom": 4.5, "centre_eV": -2.98, "lower_mark_eV": -6.1, "upper_mark_eV": -1.3}}, "states_at_the_fermi_level_per_eV_per_atom": 0.035, "mean_states_per_eV_per_atom_in_ranges_from_the_fermi_level": {"−1.5 to 0 eV": 0.25, "−0.3 to 0 eV": 0.035, "0 to 0.3 eV": 0.061, "0 to 1.5 eV": 0.45}, "shares_at_the_fermi_level_percent": {"As 4p": 53, "Au 5d": 17, "Ba 5d": 16, "As 4s": 2, "the rest": 13}, "states_at_the_fermi_level_per_eV_per_atom_of_its_element": {"Ba 5d": 0.016, "Au 5d": 0.018, "As 4s": 0.002, "As 4p": 0.055}}, "structure": {"cell": {"a": 4.552, "c": 9.031}, "sites": [["Ba", "2a", 0, 0, 0], ["Au", "2c", "1/3", "2/3", 0.25], ["As", "2d", "1/3", "2/3", 0.75]], "relaxed_in": "r²SCAN+rVV10", "starting_structure": "a calculated one from the Materials Project"}, "ground_state": {"method": "r²SCAN+rVV10", "program": "our DFT code", "energy_above_hull_meV_per_atom": 0, "magnetic_order": "none"}, "notes_on_the_results": {"notes": ["Within 1.5 eV of the Fermi level the density of states, per eV and atom and averaged over about 0.1 eV, is highest (1.39) at the lower end of that range. Within 1.5 eV of the Fermi level it is lowest (0.019) at +0.05 eV."]}, "run_times": {"this_property": ["Our DFT code, r²SCAN+rVV10 single point with density of states, 2 runs (6 atoms, 324 k-points, 2,312-point k-mesh for the density of states): 7 to 18 s each on 16 vCPUs (AMD EPYC).", "Of these, the runs added for the analysis of the shells used 1.9 vCPU-minutes.", "Of these, the runs added for the analysis of the Fermi level used 4.8 vCPU-minutes."]}}